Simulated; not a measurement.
{"series": "XPS lines: Interstitial H, in a stack of orthorhombic Hf₀.₅Zr₀.₅O₂ between W(001) electrodes, by its depth", "what_changes": "its depth. The atom with the hole differs too, as each member says", "about": "These values are gathered from the members' own records, and the series may have further members that aren't given here. A pair of members is compared in the methods that have both. The methods disagree on it if two put it in opposite orders, each by more than any stated margin, and it's otherwise too close to tell if one is within that margin. Signs are counted likewise. A percentage is null where the mean size is within the margin. Agreement between methods doesn't show that they're right.", "quantities": [{"quantity": "the change that the defect makes in an atom's W 4f binding energy, in eV", "methods_and_checks": ["XPS binding energies by ΔSCF in VASP 6.6.1, with plane waves to 420 eV and PAW potentials, in the meta-GGA r²SCAN, the meta-GGA LAK and the GGA PBEsol, each self-consistent. A binding energy is the total energy with one core electron taken from one atom, less the ground state's, with the atoms held. The valence electrons relax about the hole. The hole is spherical and has no spin, and the other core electrons are frozen, so there are no multiplets, spin–orbit splittings, satellites or widths. The structures were relaxed beforehand in our DFT code's r²SCAN. The runs have the one k-point (¼, ¼, 0), 0.2 eV of Gaussian smearing and no spin. The electron goes to the Fermi level, so the cell stays neutral. The hole's periodic images are removed by this study's own model of a Gaussian charge between grounded plates, with the oxide's calculated optical permittivity. The metal's electrons screen the hole, partly on its own atom, whose gain is counted in the bands within about 1 eV of the Fermi level. Holes are made only in the metal and within about 5.5 Å of it, since in so small a cell a further one and its images can pull the oxide's conduction band down to the Fermi level. The defect has the lowest form that a search found near its site, from starts that were built by rule or proposed by learned potentials. It's named as it was built, and its bonds show what it became. Only a few of the added and near atoms have a hole. Most near ones were picked for a bond to an added atom or for the largest change of their potential in our DFT code, so they aren't typical. The Fermi level sets its charge. Its own images are removed by that model too, with the static permittivity and a charge that is fitted to the far atoms' levels. Each binding energy is calculated as a difference from the same line in a gas, and put on an absolute scale by the measured W 4f₇/₂ at 37.92 eV in W(CO)₆ (as given in Chen, Lawrence Berkeley Laboratory preprint LBL-11443, 1980). A shift uses no measured value. Against measurements, this study's HSE06 values (r²SCAN's at metals) were off on average by 0.32 eV (28.4%) in 55 shifts of atoms at interfaces or defects (with the right sign in 50 of the 51 of 0.3 eV or more), 0.33 eV (12.1%) in 16 shifts between layers (with the right sign in 16 of the 16 of 0.3 eV or more) and 0.42 eV (42% of a typical shift of 1 eV) in 38 lines counted from another element's or from a metal's Fermi level. Our marks are 25% with nine right signs in ten for each of the first two groups, and 0.5 eV for the third. By those, the first misses. Without GeO₂'s values, whose miss led us to change Ge's PAW file, the first group was 0.29 eV (26.6%) off, and the first misses. 49 more measured values have no calculated one. A measured peak's assignment to a bonding is itself often inferred, and some were measured on another shell, as Ga's and Ge's 3d. Of the shifts in the first two groups, W's 3 were 0.08 eV (22%) off, too small. As a test of the frozen core, HSE06's shifts between gas molecules were set against all-electron ΔSCF in PySCF: W 4f was, in one shift, 0.20 eV (5%) too large. Each value is one atom's, in one small model, and atoms of one bonding differ by a few tenths of an eV in a glass. The core is frozen but for the hole."], "members": [{"member": "interstitial H, 3.0 Å into the electrode from the electrode's outer plane at interface 1: W29, bonded to the added H, with bonds to ten W and one H", "r²SCAN": 0.13, "LAK": 0.15, "PBEsol": 0.11}, {"member": "interstitial H, 3.0 Å into the electrode from the electrode's outer plane at interface 1: W51, bonded to the added H, with bonds to ten W and one H", "r²SCAN": 0.07, "LAK": 0.09, "PBEsol": 0.05}, {"member": "interstitial H, 1.4 Å outside the electrode's outer plane at interface 1: W74, bonded to the added H, with bonds to seven W, one H and one O", "r²SCAN": 0.13, "LAK": 0.14, "PBEsol": 0.11}, {"member": "interstitial H, 1.5 Å into the orthorhombic Hf₀.₅Zr₀.₅O₂ from the electrode's outer plane at interface 2: W9, bonded to the added H, with bonds to eight W and one H", "r²SCAN": 0.02, "LAK": 0.03, "PBEsol": 0.01}], "agreement": {"margin": 0.1, "all methods": {"on_each_member's_sign": {"agree": 2, "disagree": 0, "too_close_to_tell": 2}, "on_each_pair's_order": {"agree": 0, "disagree": 0, "too_close_to_tell": 6}}, "LAK against r²SCAN": {"on_each_member's_sign": {"agree": 2, "disagree": 0, "too_close_to_tell": 2}, "on_each_pair's_order": {"agree": 2, "disagree": 0, "too_close_to_tell": 4}, "mean_difference": 0.015, "mean_absolute_difference_as_percent_of_the_mean_size": null, "mean_absolute_difference_in_changes_between_members_as_percent_of_their_mean_size": null}, "PBEsol against r²SCAN": {"on_each_member's_sign": {"agree": 2, "disagree": 0, "too_close_to_tell": 2}, "on_each_pair's_order": {"agree": 0, "disagree": 0, "too_close_to_tell": 6}, "mean_difference": -0.0175, "mean_absolute_difference_as_percent_of_the_mean_size": null, "mean_absolute_difference_in_changes_between_members_as_percent_of_their_mean_size": null}}}, {"quantity": "the change that the defect makes in an atom's O 1s binding energy, in eV", "methods_and_checks": ["XPS binding energies by ΔSCF in VASP 6.6.1, with plane waves to 420 eV and PAW potentials, in the meta-GGA r²SCAN, the meta-GGA LAK and the GGA PBEsol, each self-consistent. A binding energy is the total energy with one core electron taken from one atom, less the ground state's, with the atoms held. The valence electrons relax about the hole. The hole is spherical and has no spin, and the other core electrons are frozen, so there are no multiplets, spin–orbit splittings, satellites or widths. The structures were relaxed beforehand in our DFT code's r²SCAN. The runs have the one k-point (¼, ¼, 0), 0.2 eV of Gaussian smearing and no spin. The electron goes to the Fermi level, so the cell stays neutral. The hole's periodic images are removed by this study's own model of a Gaussian charge between grounded plates, with the oxide's calculated optical permittivity. The metal's electrons screen the hole, partly on its own atom, whose gain is counted in the bands within about 1 eV of the Fermi level. Holes are made only in the metal and within about 5.5 Å of it, since in so small a cell a further one and its images can pull the oxide's conduction band down to the Fermi level. The defect has the lowest form that a search found near its site, from starts that were built by rule or proposed by learned potentials. It's named as it was built, and its bonds show what it became. Only a few of the added and near atoms have a hole. Most near ones were picked for a bond to an added atom or for the largest change of their potential in our DFT code, so they aren't typical. The Fermi level sets its charge. Its own images are removed by that model too, with the static permittivity and a charge that is fitted to the far atoms' levels. Each binding energy is calculated as a difference from the same line in a gas, and put on an absolute scale by the measured O 1s at 539.9 eV in H₂O (as given in Huang, J. Chem. Theory Comput., 20, 7990, 2024). A shift uses no measured value. Against measurements, this study's HSE06 values (r²SCAN's at metals) were off on average by 0.32 eV (28.4%) in 55 shifts of atoms at interfaces or defects (with the right sign in 50 of the 51 of 0.3 eV or more), 0.33 eV (12.1%) in 16 shifts between layers (with the right sign in 16 of the 16 of 0.3 eV or more) and 0.42 eV (42% of a typical shift of 1 eV) in 38 lines counted from another element's or from a metal's Fermi level. Our marks are 25% with nine right signs in ten for each of the first two groups, and 0.5 eV for the third. By those, the first misses. Without GeO₂'s values, whose miss led us to change Ge's PAW file, the first group was 0.29 eV (26.6%) off, and the first misses. 49 more measured values have no calculated one. A measured peak's assignment to a bonding is itself often inferred, and some were measured on another shell, as Ga's and Ge's 3d. Of the shifts in the first two groups, O's 12 were 0.50 eV (32.1%) off. As a test of the frozen core, HSE06's shifts between gas molecules were set against all-electron ΔSCF in PySCF: O 1s was, on average over 15 shifts, 0.02 eV (1%) off. Each value is one atom's, in one small model, and atoms of one bonding differ by a few tenths of an eV in a glass. The core is frozen but for the hole."], "members": [{"member": "interstitial H, 1.4 Å outside the electrode's outer plane at interface 1: O116, 3.6 Å from the defect's centre, with bonds to two Hf and two Zr", "r²SCAN": 0.06, "LAK": 0.07, "PBEsol": 0.05}, {"member": "interstitial H, 1.5 Å into the orthorhombic Hf₀.₅Zr₀.₅O₂ from the electrode's outer plane at interface 2: O223, 3.5 Å from the defect's centre, with bonds to two Hf and two Zr", "r²SCAN": 0.02, "LAK": 0.03, "PBEsol": 0.03}], "agreement": {"margin": 0.1, "all methods": {"on_each_member's_sign": {"agree": 0, "disagree": 0, "too_close_to_tell": 2}, "on_each_pair's_order": {"agree": 0, "disagree": 0, "too_close_to_tell": 1}}, "LAK against r²SCAN": {"on_each_member's_sign": {"agree": 0, "disagree": 0, "too_close_to_tell": 2}, "on_each_pair's_order": {"agree": 0, "disagree": 0, "too_close_to_tell": 1}, "mean_difference": 0.01, "mean_absolute_difference_as_percent_of_the_mean_size": null, "mean_absolute_difference_in_changes_between_members_as_percent_of_their_mean_size": null}, "PBEsol against r²SCAN": {"on_each_member's_sign": {"agree": 0, "disagree": 0, "too_close_to_tell": 2}, "on_each_pair's_order": {"agree": 0, "disagree": 0, "too_close_to_tell": 1}, "mean_difference": 0.0, "mean_absolute_difference_as_percent_of_the_mean_size": null, "mean_absolute_difference_in_changes_between_members_as_percent_of_their_mean_size": null}}}]}